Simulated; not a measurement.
{"material": "amorphous Ta₈₅La₁₅ oxide", "nominal_atomic_percent": {"La": 4.48, "O": 70.15, "Ta": 25.37}, "how_its_cells_were_made": "The learned potential PET-MAD-S 1.6 cooled 6 melts of about 100 atoms (starting temperature 4100 to 4400 K) at 91 to 98 K/ps, with its pressure corrected to DFT's, to 45% of their starting temperature, and then to 300 K in a few ps. VASP, in r²SCAN+rVV10 without spin, then relaxed each glass's atoms and volume at 0 K. Springs kept the hot anions from pairing. So fast a quench leaves more disorder than a real glass has, and the composition may really crystallise or unmix.", "cell": "Number 3 of 6. One cell's values scatter about the glass's.", "atoms_in_the_cell": {"La": 5, "O": 70, "Ta": 25}, "structure": {"method": "A learned potential's quench, last relaxed in r²SCAN+rVV10 by our DFT code.", "cubic_cell_side_angstrom": 11.465, "positions_angstrom": {"La": [[0.67, 6.6, 1.76], [7.31, 4.73, 3.95], [9.66, 4.33, 0.23], [3.43, 11.24, 6.3], [3.83, 1.0, 10.21]], "O": [[3.97, 7.4, 10.6], [2.64, 3.73, 5.96], [1.81, 6.89, 8.92], [1.23, 0.64, 6.84], [0.15, 3.85, 1.8], [5.34, 4.76, 2.36], [5.9, 7.37, 8.6], [4.8, 11.15, 8.31], [9.99, 10.25, 10.51], [0.54, 8.7, 0.29], [5.85, 9.46, 10.25], [6.3, 6.53, 5.16], [3.87, 2.6, 8.59], [7.43, 8.13, 3.12], [3.86, 8.73, 7.97], [6.03, 9.77, 1.47], [10.96, 3.09, 6.78], [0.25, 4.28, 4.58], [4.62, 1.84, 6.15], [0.44, 5.24, 11.0], [10.06, 4.47, 9.2], [7.62, 4.82, 8.23], [7.59, 9.84, 8.03], [3.27, 9.02, 1.53], [1.33, 4.42, 8.21], [0.94, 11.11, 10.45], [4.06, 5.41, 7.96], [11.14, 8.26, 6.77], [2.8, 5.83, 1.37], [1.6, 7.97, 3.46], [7.31, 10.32, 4.34], [8.27, 7.9, 10.25], [6.89, 0.42, 6.51], [10.09, 6.77, 0.73], [10.48, 0.99, 8.55], [1.66, 6.39, 5.95], [10.85, 5.67, 7.15], [8.86, 9.19, 1.08], [2.69, 3.11, 2.4], [7.99, 5.48, 1.91], [6.78, 2.44, 4.22], [5.87, 9.35, 6.28], [8.91, 5.35, 5.74], [7.58, 0.39, 1.96], [8.35, 2.73, 6.72], [5.89, 3.96, 6.47], [1.19, 10.34, 2.32], [5.92, 1.05, 11.01], [10.82, 7.16, 4.51], [4.71, 8.49, 3.75], [2.67, 9.01, 5.48], [9.03, 1.41, 11.0], [0.09, 2.04, 11.19], [3.32, 11.07, 3.98], [8.77, 7.06, 7.82], [8.38, 8.46, 5.66], [7.65, 5.43, 10.69], [7.34, 3.28, 0.85], [5.01, 4.53, 11.32], [9.7, 10.58, 3.03], [9.29, 3.33, 3.16], [9.63, 11.23, 6.3], [2.36, 0.63, 0.81], [10.76, 7.35, 9.62], [0.28, 1.38, 2.42], [5.88, 7.2, 0.76], [0.37, 10.03, 4.86], [2.8, 3.13, 11.36], [11.0, 1.35, 4.68], [3.42, 10.07, 10.86]], "Ta": [[9.72, 7.16, 6.1], [4.12, 3.67, 7.15], [0.24, 5.74, 9.26], [1.8, 10.14, 0.41], [11.01, 3.0, 3.43], [1.01, 4.65, 6.36], [6.49, 5.42, 0.77], [10.67, 0.51, 10.3], [0.96, 8.1, 5.34], [1.52, 2.31, 1.04], [11.34, 11.15, 3.48], [3.76, 4.32, 1.31], [3.06, 9.32, 3.49], [5.71, 9.52, 8.34], [3.65, 7.08, 8.82], [10.98, 1.18, 6.69], [9.2, 4.3, 7.39], [7.97, 10.39, 6.22], [6.36, 8.26, 4.69], [7.78, 9.9, 2.38], [6.53, 2.2, 5.96], [7.53, 6.58, 9.09], [7.41, 1.49, 0.49], [4.9, 8.81, 0.28], [9.92, 8.32, 11.08]]}}, "density": {"method": "The volume that VASP's r²SCAN+rVV10 gave after the learned potential's quench.", "known_error": "It was 4% from the measured density (root mean square) in 45 oxide glasses and dense films.", "g_per_cm3": 6.98}, "thermal_conductivity": {"method": "Calculated by the harmonic theory of Allen and Feldman, in r²SCAN+rVV10 without spin, by our plane-wave PAW DFT code. That relaxed the cell's atoms again at its volume, to 0.003 eV/Å, and found its force constants by perturbation theory, at 500 eV and Γ. They were interpolated to 4×4×4 wavevectors, with the long-ranged forces of the Born charges. A mode's diffusivity sums its couplings to the others by the heat flux, and we gave that sum's delta function a Gaussian's standard deviation of 1 meV, which is four spacings of the lower half of the modes. The modes have Bose–Einstein statistics, and the structure is frozen at every temperature. Anharmonicity, the long free paths of sound waves, any electrons' heat and a film's interfaces are left out.", "known_error": "It usually reads low, and it failed its check on films. For about 55 bulk oxide glasses at room temperature, it gave a median 0.8 of the measured value, and 0.65 to 1.1 for eight in ten. About a quarter of those were measured as diffusivities, which we multiplied by our own heat capacities. For 19 oxide and nitride films the median was 0.8 too, but that range was 0.5 to 1.6, and it predicted the changes between one laboratory's films no better than assuming none. In–Zn and In–Ga–Zn oxides read 0.45 to 0.75, and no oxide of Hf or Zr could be checked. Other temperatures are nearly unchecked, and the cold values can be much lower still, as Si₃N₄'s was at 100 K.", "at_300_k_w_per_m_k": 0.61, "along_x_y_and_z_at_300_k_w_per_m_k": [0.654, 0.587, 0.589], "by_temperature_w_per_m_k": {"100 K": 0.336, "150 K": 0.439, "200 K": 0.513, "250 K": 0.569, "300 K": 0.61, "400 K": 0.665, "500 K": 0.698, "600 K": 0.719}}, "dielectric_response": {"method": "Perturbation theory in r²SCAN+rVV10 by our DFT code, on a shifted 2×2×2 mesh, with the ions' part from the harmonic modes at Γ. One soft mode can dominate that part in a cell.", "known_error": "These weren't themselves checked against measurements. In 356 oxide cells both constants were a median 2% above those of a method in VASP, whose static constant erred by about 25% against measured oxides. That one was 1.6 to 1.8 times too high for five of nine films with much La or Zr, and only 0.4 to 0.6 of the four highest measured constants, those of Nb₂O₅, SrTa₂O₆, LaLuO₃ and a bismuth borate.", "electronic_dielectric_constant": 3.98, "static_dielectric_constant": 19.1, "mean_born_charges_e": {"La": 4.52, "O": -2.42, "Ta": 5.86}}, "run_times": ["r²SCAN+rVV10 relaxation, perturbation theory with a field and Allen–Feldman sums in our DFT code (100 atoms): 660 s on 16 vCPUs (AMD EPYC)."]}